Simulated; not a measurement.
{"formula": "La3Sc2Ga3O12", "space_group": "Ia-3d", "property": "band gap under pressure", "method": {"name": "r²SCAN, from cells of slightly less and more volume with the shape and atoms relaxed, at 0 K", "program": "dft", "known_error": "In our tests of r²SCAN on nine mostly stiff crystals without moments, the gap's dE/d ln V was on average 1.0 eV from the measured one and its dE/dP 7 meV per GPa, though a soft crystal's error per GPa can be many times that."}, "notes": ["The remaining notes are on the crystal's structure and ground state.", "The gap in r²SCAN is typically 20 to 30% too narrow, by our tests."], "structure": {"cell": {"a": 12.861}, "sites": [["La", "24c", 0.125, 0, 0.25], ["Sc", "16a", 0, 0, 0], ["Ga", "24d", 0.375, 0, 0.25], ["O", "96h", 0.0319, 0.0531, 0.6524]], "relaxed_in": "r²SCAN", "starting_structure": "a calculated one from the Materials Project"}, "values": {"gap_slope_with_pressure_meV_per_GPa": 24.2, "gap_slope_with_log_volume_eV": -3.69, "least_direct_gap_slope_with_log_volume_eV": -3.69, "hydrostatic_bulk_modulus_GPa": 152}, "ground_state": {"method": "r²SCAN", "program": "dft", "energy_above_hull_meV_per_atom": 0, "band_gap_eV": 3.94, "magnetic_order": "none"}, "notes_on_the_results": {"notes": ["With 2% less and more volume (steps of 0.02 in ln V), and the shape and atoms relaxed, the pressure changes by +3.18 and −2.90 GPa, which is a bulk modulus of 152 GPa.", "The r²SCAN gap changes by +73 meV when squeezed and by −75 meV when stretched, so dE/d ln V is −3.69 eV and dE/dP is 24.2 meV per GPa.", "The gap stays direct, so the least direct gap has nearly the same slope."]}, "run_times": {"this_property": ["r²SCAN relaxation in a fixed cell, 3 runs (80 atoms, 32 k-points): from 37 s (2 steps) to 55 s (4 steps) on 16 vCPUs (Intel Xeon), summing to 2.2 min.", "r²SCAN single point with band energies, 3 runs (80 atoms, 2×2×2 k-mesh, bands at 16 k-points): 40 to 43 s each on 16 vCPUs (Intel Xeon), summing to 2.1 min.", "Together these used 69 vCPU-minutes."]}}